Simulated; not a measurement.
{"formula": "TaTe2", "space_group": "C2/m", "property": "optical response and colour of a metal", "method": {"name": "r²SCAN+rVV10", "program": "dft", "known_error": "In our tests on 21 metals, its reflectance near 633 nm missed the measured one by 4 percentage points in the median, but by 19 to 28 in copper, TiN and AuAl₂, and in an earlier test by 38 in VN."}, "notes": ["The spectrum is that of independent particles, without local fields or spin–orbit coupling. The free electrons' damping isn't calculated, but taken as 0.1 eV. The transitions between bands are smeared by 0.1 eV, and their lifetimes, which would smooth peaks and dips, are left out.", "A reflectance is a flat surface's at normal incidence, and the colour is that of its mirror reflection in daylight. They and ε are means over polarisations. The film is free-standing and has that mean ε, and the sunlight is AM1.5G. The sphere is far smaller than the wavelength, and a value for a range is a mean over photon energy.", "Local fields would change ε most for light polarised perpendicular to its layers.", "The lowest plasmon is taken as the first energy at which ε₁ rises through zero with an ε₂ under 2, or under 5 if that zero is sharp. The strongest peak of energy loss can lie far higher. Over 8 eV ε₁ often grazes zero, so the plasmon can be many eV wide, and another zero could have counted. Its energy hasn't been tested against measurement."], "values": {"unscreened_plasma_energy_of_free_electrons_eV": 2.3, "least_unscreened_plasma_energy_over_polarisations_eV": 1.4, "polarisation_of_plasmon_and_onset": "in the direction in which the crystal conducts best", "lowest_plasmon_eV": 19.52, "interband_onset_eV": null, "reflectance_percent": {"450 nm": 36, "550 nm": 39, "633 nm": 42, "650 nm": 41}, "permittivity_at_633_nm": {"ε1": 5.8, "ε2": 13}, "interband_ε2": {"0.5 eV": 38, "0.75 eV": 26, "1 eV": 16, "1.25 eV": 11, "1.5 eV": 10, "2 eV": 13, "3 eV": 9.2, "5 eV": 11}, "colour_CIELAB": {"L*": 69, "a*": 1, "b*": 4, "C*": 4}, "sunlight_absorbed_by_an_opaque_piece_percent": 56, "daylight_through_a_10_nm_film_percent": 38, "width_of_hyperbolic_range_eV": 0.0, "absorption_of_a_small_sphere_in_water_um2_per_um3": {"400 to 700 nm": 14, "700 to 1350 nm": 7.1}, "mean_interband_ε2_from_800_to_2500_nm": 18}, "measured": ["Measured: plasma energy 2.83 eV (in the basal plane, 300 K, ab-plane reflectance)."], "structure": {"cell": {"a": 14.864, "b": 3.664, "c": 9.485, "beta": 111.48}, "sites": [["Ta", "2a", 0, 0, 0], ["Ta", "4i", 0.3612, 0, 0.71], ["Te", "4i", 0.0056, 0, 0.3061], ["Te", "4i", 0.2951, 0, 0.3807], ["Te", "4i", 0.3523, 0, 0.9854]], "relaxed_in": "r²SCAN+rVV10", "starting_structure": "a measured one from the Crystallography Open Database"}, "ground_state": {"method": "r²SCAN+rVV10", "program": "dft", "energy_above_hull_meV_per_atom": 0, "magnetic_order": "none"}, "notes_on_the_results": {"notes": ["The free electrons' plasma energy is 2.30 eV (3.4 along b, 1.5 at 20° from c and 1.4 at 41° from a). The plasmon is given for light polarised in the direction in which the crystal conducts best. That polarisation's ε₁ first rises through zero at 1.56 eV, but with an ε₂ of 8.9 that is too damped to count as a plasmon. The lowest zero that is sharp, or has little loss, is the plasmon at 19.52 eV.", "Up to 8 eV, the mean ε₂ of the transitions between bands has local peaks of 13 at 1.8 eV and 11 at 4.7 eV. For light polarised in the direction in which the crystal conducts best, the ε₂ of the transitions between bands is already over 1 at 0.3 eV, the lowest energy that is looked at, so no onset is given. A clear window, in which it stays under 1 just above the plasmon, is looked for only where the plasmon lies under 5 eV.", "At 633 nm, by axis, ε is 3.8 + 13i along b, 4.0 + 20i at 43° from c and 9.6 + 7.0i at 22° from a. Depending on the polarisation, the reflectance runs from 32 to 51%, a contrast of 18 points by the unrounded values.", "The absorption of a small sphere of it in water has no strong, clear peak between 0.5 and 5 eV, but rises to 39 μm² per μm³ by 5 eV. The sphere's plasmon needs ε₁ near −3.5 and a small ε₂.", "From 5.09 eV to 6.36 eV, ε₁ is negative for one polarisation and positive for another, and that is the widest of several such stretches. But to count as hyperbolic it has to be larger in size than ε₂ in both, and no such range is 0.05 eV wide. Within that stretch it comes nearest at 5.88 eV, where ε is −2.0 + 8.1i at 33° from c and 2.8 + 11i at 11° from a."]}, "run_times": {"this_property": ["r²SCAN+rVV10 single point with independent-particle optics (9 atoms, 288 k-points, 82 empty bands): 21 min on 16 vCPUs (Intel Xeon)."]}}